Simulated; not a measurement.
{"formula": "Y4Ti3GeO14", "space_group": "R-3m", "property": "point defect", "of": {"defect": "O vacancy", "site": ["O", "18h", 0.132, 0.868, 0.4435]}, "method": {"name": "r²SCAN supercell at one k-point, searched from several starting structures in PBEsol, corrected for its size, and set against HSE06's band edges", "program": "VASP 6.6.1, with our DFT code for the band edges and the permittivity, and pydefect 0.10.1 for the correction", "known_error": "Seven anion vacancies' levels were 0.6 eV from measured ones on average; formation energies were 0.5 eV off for Schottky and Frenkel pairs, nearly all in halides, and a like calculation of neutral oxygen vacancies was 0.8 eV off."}, "notes": ["Charges from +2 to 0 were calculated, in a supercell of 88 atoms whose images lie 10.1 Å apart. There, at one mean-value k-point, away from Γ, VASP relaxed nine defect structures with PBEsol, and then, with r²SCAN, the best at each charge that the defect held. A relaxation stops, often at its first step in the second functional, once it is predicted to gain under 4 meV more in the first or 8 meV in the second, and that gain is counted. One that runs out of steps may have up to 50 meV left. The size correction (after Kumagai and Oba) uses a static permittivity of 42 to 103 by axis. Of three sites it is on the one that is lowest at a charge of +2, by 0.18 and 3.24 eV in PBEsol. Its other charges were started only there, and on another site its levels may differ.", "In such a compound of Ti, HSE06's gap may be too wide as well as too narrow, and the levels' depths err with it. The edges' error also passes into the formation energies of charged states, and of those with a shallow or localised carrier.", "The remaining notes are on the crystal's structure and ground state.", "In a wide-gap oxide of Ti, V, Nb, Ta, Mo or W, the gap in r²SCAN is typically 0 to 15% below the measured edge of absorption, by our tests."], "caution": "Some of these results are doubtful; see the notes after them.", "values": {"host_band_gap_eV": 4.49, "stable_charges": [2, 0], "further_charges_may_be_stable": true, "transition_levels": [{"charges": "+2/0", "above_valence_band_eV": 3.53, "below_conduction_band_eV": 0.96}], "formation_energy_with_fermi_level_at_valence_band_top_eV": {"+2": -4.89, "0": 2.16}, "formation_energy_with_fermi_level_in_mid_gap_eV": -0.4, "growth_for_these_energies": {"favours_the_defect": "most", "chemical_potentials_from_elements_at_0_K_eV": {"O": -2.93}, "in_equilibrium_with": ["the phases into which the crystal would decompose, in its place", "elemental Ge", "solid Y₂Ge₂O₇ from the Materials Project", "solid Y₂Ti₂O₇ (structure by analogy)", "solid Y₂TiO₅ from the Materials Project"]}, "opposite_growth": {"chemical_potentials_from_elements_at_0_K_eV": {"O": -1.1}, "in_equilibrium_with": ["the phases into which the crystal would decompose, in its place", "O₂ gas at 1000 K and 1 bar"], "adds_to_formation_energy_eV": 1.83}}, "structure": {"cell": {"a": 7.116, "c": 17.373}, "sites": [["Y", "3a", 0, 0, 0], ["Y", "9d", 0.5, 0, 0.5], ["Ti", "9e", 0.5, 0, 0], ["Ge", "3b", 0, 0, 0.5], ["O", "6c", 0, 0, 0.1255], ["O", "18h", 0.132, 0.868, 0.4435], ["O", "18h", 0.1362, 0.8638, 0.6949]], "relaxed_in": "r²SCAN", "starting_structure": "a guess, made by putting other elements into another crystal's structure, and relaxing or resizing it with learned potentials"}, "ground_state": {"method": "r²SCAN", "program": "our DFT code", "energy_above_hull_meV_per_atom": 6, "magnetic_order": "none"}, "notes_on_the_results": {"notes": ["Aligned by the mean electrostatic potential, HSE06's valence-band top lies 0.73 eV below r²SCAN's, and its conduction-band bottom 0.54 eV above r²SCAN's, whose gap is 3.22 eV with the supercell's settings. Unless it is said below, a deep level stays put while those edges move, so its depth changes by that edge's shift.", "The level (+2/0) takes more than one electron at once (negative U), and there the charge +1 lies 0.19 eV higher with its electron self-trapped (and its self-interaction taken out).", "At a charge of +2, its nearest Ge (at first 1.90 Å away) moves about 0.2 Å outwards, and its nearest Ti (at first 1.96 Å away) moves about 0.25 Å outwards. At a charge of 0, its nearest Ge (at first 1.90 Å away) moves about 0.25 Å inwards, and its nearest Ti (at first 1.96 Å away) moves about 0.1 Å outwards.", "These energies put the crystal 6 meV per atom above its competing phases of other formulas, which is within the functional's error, so it is taken as level with them, which narrows the chemical potentials' range or fixes them.", "The following capture's numbers are only for information, and aren't settled, since one of its two states is never stable. At a charge of +1 the defect can capture a hole from the valence-band top, which frees 3.72 eV. The atoms then move, by 1.8 amu^½ Å in mass-weighted distance, and give 0.92 eV to phonons, so the emission peaks at 2.79 eV. Of that relaxation, 0.34 eV is the correction for the cell's size, mostly for the ions' polarisation beyond it. The motion and its forces are only those within the cell. By the forces that set off that motion, the phonons' mean energy is 71 meV, and so the Huang–Rhys factor is 13. That makes the band 0.60 eV wide at half its height in the cold, and 0.64 eV at 300 K. The two states' parabolas cross 2.1 eV up, which is the classical barrier to capture without light. Any error in HSE06's gap passes into these energies. This capture is at the level (+2/+1), 3.72 eV above the valence-band top and 0.77 eV below the conduction-band bottom. That isn't among the levels above, since the state at a charge of +1 misses being stable by 0.19 eV where it comes nearest. In that state the electron traps itself. 76% of its orbital is on one Ti. The Ti's 5 bonds to O, of 1.79 to 1.96 Å, lengthen by between 0.00 and 0.11 Å.", "No run was made at a negative charge, since the search stops where PBEsol shows no level of the defect's own for more electrons, so such a state isn't ruled out.", "With the Fermi level at the valence-band top, the formation energy is −1.18 eV at a charge of +1. By these runs that charge is never stable.", "O₂ is taken as no richer than at 1000 K and 1 bar, and all else is at 0 K. With the Fermi level less than 2.45 eV above the valence-band top its energy is below zero, so it would form until it had pushed the Fermi level back."]}, "run_times": {"this_property": ["Our DFT code, r²SCAN single point (22 atoms, 50 k-points): 5 s on 4 vCPUs (AMD EPYC).", "Our DFT code, HSE06 single point with band energies (22 atoms, 3×3×3 k-mesh, bands at 2 k-points): 47 s on 16 vCPUs (AMD EPYC).", "Our DFT code, r²SCAN single point with band energies (22 atoms, 4×4×4 k-mesh, bands at 4 k-points): 7 s on 4 vCPUs (AMD EPYC).", "Our DFT code, r²SCAN DFPT Γ-point phonons, permittivity and Born charges with their ground state (22 atoms, 50 k-points, further k-points of its own for the field's response): 40 s on 16 vCPUs (AMD EPYC).", "pydefect, finite-size charge corrections, 11 runs: 2 to 6 s each on 4 vCPUs, summing to 32 s.", "Its runs, timed or not, include those on the perfect crystal, and any on an element, but not those behind its hull of competing phases."]}}